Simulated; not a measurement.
{"formula": "YMoN3", "space_group": "P2_1/m", "property": "lattice thermal conductivity", "of": {"temperature_K": 600}, "method": {"name": "the phonons' Boltzmann equation with three-phonon, four-phonon and isotope scattering, and wave-like tunnelling between branches, on forces from r²SCAN", "program": "The DFT code, phono3py 4.13 and FourPhonon 1.3, with our own scripts for the force constants", "known_error": "In our test of r²SCAN near 300 K on 44 crystals that are bonded in three dimensions, it lay typically 13% above single crystals' measured values and 50% above polycrystals', and one in ten was off by a factor of 2."}, "notes": ["The crystal is taken as perfectly ordered, and any mixing of its elements on one kind of site, as in a solid solution, would usually lower the conductivity, and greatly if their masses differ widely.", "The conductivity is a mean over directions, for the perfect lattice as it is at 0 K, whether or not that survives to this temperature.", "The force constants were fitted to the forces in 142 randomly displaced supercells, with Born charges found by perturbation theory with r²SCAN.", "The strongest bonds set the cubic forces' share, which says little of a loosely held atom.", "The carriers' medians are weighted by the heat that each mode carries, and that of the free path needn't be the product of the other two. These medians follow whichever modes still carry the heat, so more scattering can raise them.", "The carriers' speed along a direction is only its part that way, and the figures that name no direction are of the mean.", "Branches are counted from the lowest at each wavevector.", "The phonons' mesh has 945 wavevectors, and a listed mode's share of the heat is that of all its equivalent wavevectors together. The modes nearest Γ also stand for the longer waves that the mesh misses, so their shares, and those of the lowest frequencies, depend on the mesh.", "Tunnelling between branches is in the conductivity, and is left out of the shares of the heat and of the medians.", "An element's sites are numbered in the order in which the structure lists them.", "Wavevectors q are in the reciprocal axes of the conventional cell.", "The remaining notes are on the crystal's structure and ground state.", "The gap in r²SCAN is typically 20 to 30% too narrow, by our tests."], "structure": {"cell": {"a": 5.565, "b": 3.661, "c": 8.011, "beta": 109.86}, "sites": [["Y", "2e", 0.2186, 0.25, 0.1839], ["Mo", "2e", 0.1603, 0.25, 0.6749], ["N", "2e", 0.0766, 0.25, 0.8789], ["N", "2e", 0.497, 0.25, 0.7317], ["N", "2e", 0.9938, 0.25, 0.3905]], "relaxed_in": "r²SCAN", "starting_structure": "a calculated one from the Alexandria database"}, "values": {"conductivity_W_per_m_K": 7.0, "conductivity_by_axis_W_per_m_K": {"a": 5.4, "b": 10, "c": 5.0}, "principal_conductivities_W_per_m_K": [4.9, 5.7, 10], "isotopically_pure_conductivity_W_per_m_K": 7.0, "conductivity_in_100_nm_grains_W_per_m_K": 4.9, "conductivity_by_axis_within_one_100_nm_grain_W_per_m_K": {"a": 3.8, "b": 7.7, "c": 3.2}, "frequency_below_which_heat_is_carried_in_100_nm_grains_cm-1": {"50%": 94, "90%": 244}, "percent_of_heat_by_the_lowest_three_branches_in_100_nm_grains": 63, "lattice_thermal_diffusivity_mm2_per_s": 2.9, "isochoric_heat_capacity_MJ_per_m3_K": 2.45, "heat_carriers": {"median_free_path_nm": 25, "median_speed_km_per_s": 3.2, "median_lifetime_ps": 6.9, "percent_of_heat_capacity_that_carries_half_the_heat": 1.3}, "heat_carriers_along_the_best_direction": {"median_speed_km_per_s": 2.8, "median_lifetime_ps": 5.6, "percent_of_heat_capacity_that_carries_half_the_heat": 1.3}, "heat_carriers_along_the_worst_direction": {"median_speed_km_per_s": 2.4, "median_lifetime_ps": 11, "percent_of_heat_capacity_that_carries_half_the_heat": 0.39}, "frequency_below_which_heat_is_carried_cm-1": {"50%": 71, "90%": 182}, "percent_of_heat_by_frequency_cm-1": {"0 to 50": 33, "50 to 100": 33, "100 to 150": 19, "150 to 200": 6, "200 to 250": 2, "250 to 300": 1, "300 to 350": 0, "350 to 400": 1, "over 400": 5}, "percent_of_heat_by_branch": {"1": 29, "2": 29, "3": 15, "4": 5, "5": 7, "6": 2, "7 to 30": 12}, "modes_that_carry_the_most_heat": [{"branch": 2, "at": "q = (0, 0, 1/7)", "equivalent_wavevectors": 2, "frequency_cm-1": 25, "speed_km_per_s": 3.8, "lifetime_ps": 130, "percent_of_heat": 3.0}, {"branch": 2, "at": "q = (0, 1/15, 0)", "equivalent_wavevectors": 2, "frequency_cm-1": 25, "speed_km_per_s": 4.2, "lifetime_ps": 94, "percent_of_heat": 2.5}, {"branch": 1, "at": "q = (1/9, 1/15, 0)", "equivalent_wavevectors": 4, "frequency_cm-1": 30, "speed_km_per_s": 3.7, "lifetime_ps": 60, "percent_of_heat": 2.2}, {"branch": 1, "at": "q = (0, 0, 1/7)", "equivalent_wavevectors": 2, "frequency_cm-1": 19, "speed_km_per_s": 3.2, "lifetime_ps": 120, "percent_of_heat": 2.0}, {"branch": 2, "at": "q = (1/9, 1/15, 0)", "equivalent_wavevectors": 4, "frequency_cm-1": 32, "speed_km_per_s": 3.6, "lifetime_ps": 41, "percent_of_heat": 1.5}, {"branch": 3, "at": "q = (0, 1/15, 1/7)", "equivalent_wavevectors": 4, "frequency_cm-1": 61, "speed_km_per_s": 6.7, "lifetime_ps": 12, "percent_of_heat": 1.4}, {"branch": 1, "at": "q = (1/9, 0, 0)", "equivalent_wavevectors": 2, "frequency_cm-1": 17, "speed_km_per_s": 2.4, "lifetime_ps": 140, "percent_of_heat": 1.4}, {"branch": 2, "at": "q = (1/9, 1/15, −1/7)", "equivalent_wavevectors": 4, "frequency_cm-1": 34, "speed_km_per_s": 3.5, "lifetime_ps": 38, "percent_of_heat": 1.3}], "heat_capacity_weighted_anharmonic_linewidth_percent_of_frequency": 3.0, "cubic_forces_at_classical_thermal_displacements_percent_of_harmonic": 19, "four_phonon_percent_of_heat_carrying_phonons_scattering": 7, "tunnelling_percent_of_conductivity": 5}, "ground_state": {"method": "r²SCAN", "program": "dft", "energy_above_hull_meV_per_atom": 17, "magnetic_order": "none"}, "notes_on_the_results": {"notes": ["The direction of the lowest principal value lies 16° from c.", "The conductivity would be 8% higher without four-phonon scattering, and 2% lower in the relaxation-time approximation.", "Our own correction for the longest sound waves, which phono3py's mesh samples poorly, gives 11% of the conductivity.", "The grains' walls are taken to scatter every phonon. The conductivity in grains includes 0.37 W/(m K) of tunnelling, which was calculated again with the walls' scattering added to the modes' widths. The values by axis within one grain include tunnelling.", "Tunnelling isn't calculated again for the mean values without four-phonon scattering and with one isotope of each element, but is held at 0.36 W/(m K).", "By the fitted force constants, the lowest optical mode at Γ is 84 cm⁻¹, moving the atoms mostly along a, with 40% of its kinetic energy on Y, 34% on Mo and 25% on N (12% on N2); and the lowest mode of the waves that double the cell, at q = (1/2, 0, 0), is 48 cm⁻¹, moving the atoms mostly along c, with 56% of its kinetic energy on Y, 29% on Mo and 15% on N. A mode can be low because its atoms are heavy, so these shares needn't show which atom is held most loosely.", "A separate calculation of its harmonic spectrum, by frozen waves, found no imaginary mode at its own wavevectors.", "The remaining notes are on the crystal's structure and ground state.", "The crystal lies 17 meV per atom above another structure of this formula, one from the Materials Project in space group C2/c."]}, "run_times": {"this_property": ["Drawing of randomly displaced supercells: 1 s on 4 vCPUs (AMD EPYC).", "r²SCAN single point, 90 runs: from 6 s (40 atoms, 12 k-points) to 17 s (50 atoms, 12 k-points) on 16 vCPUs, summing to 17 min.", "r²SCAN single point, 56 runs: from 15 s (30 atoms, 10 k-points) to 39 s (40 atoms, 10 k-points) on 4 vCPUs, summing to 19 min.", "r²SCAN DFPT permittivity and Born charges with their ground state (10 atoms, 96 k-points, further k-points of its own for the field's response): 21 s on 16 vCPUs (AMD EPYC).", "phono3py and FourPhonon, phonon Boltzmann transport with three-phonon scattering and randomly sampled four-phonon processes, after a fit of force constants to given forces (10 atoms, 945 three-phonon q-points): 5.7 min on 16 vCPUs (AMD EPYC).", "Together these used 7.4 vCPU-hours."]}}